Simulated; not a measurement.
{"series": "The residual resistivity of WSi2 (C11b) with vacancies on sites of Si", "what_changes": "their number", "about": "These values are gathered from the members' own records, and the series may have further members that aren't given here. A pair of members is compared in the methods that have both. The methods disagree on it if two put it in opposite orders, each by more than any stated margin, and it's otherwise too close to tell if one is within that margin. Signs are counted likewise. A percentage is null where the mean size is within the margin. Agreement between methods doesn't show that they're right.", "quantities": [{"quantity": "the residual resistivity, in µΩ·cm", "methods_and_checks": ["The Kubo–Greenwood formula on plane-wave DFT in VASP, with our own extrapolation from an added scattering rate η to none, in three random supercells of about 200 sites, with their atoms at rest after relaxations by a learned potential and then PBEsol. The cells' scatter leaves a value unsure by several per cent or more, in all the methods alike, so close members' order is unsure. We didn't calculate whether a crystal would hold so much disorder. We compared about 680 of our results with about 3 defects for each 100 sites, in PBEsol, with the dilute limit by another method and program, which they needn't match exactly. In hosts with ample carriers, about 530 defects with no spin gave a median of 0.99 times that limit, with four fifths between 0.78 and 1.22 times, and all between 0.3 and 2.5. Another 70 weak scatterers, whose limit is under 5 µΩ·cm, gave 0.8 to 2.3 times, and 34 that were run with spin 0.2 to 1.9. In semimetals and other hosts with few carriers, 46 gave 0.1 to 3.3 times. That leaves out the cases that we call unresolved and ten whose guests lay in another place, and no larger amount was compared. The functionals share these errors, so their spread is no bound on them. This method narrowly passed its lab check on crystals. r²SCAN (or PBEsol, for three with moments) was off by a factor of 1.32 on average, where our limit for passing is 1.35, against the measured residual resistivities of 21 crystals with 2 to 26% of vacancies or solutes. It gave 0.6 to 1.3 times the measured value, but 3.5 times for one nitride whose perfect crystal is unstable. It put in the right order all ten pairs that differ only in amount, and whose measured values differ by over 20%. None had interstitials or exchanged atoms, and none was of NiAl, TiN, Ru, Mo, Rh or Ir."], "members": [{"member": "3.2 for each 100 of all its sites, which is 5% of its Si sites", "note": "The perfect crystal has few or slow carriers, which so few k-points sample poorly, so with few or weak defects the value may be off severalfold.", "r²SCAN": 103.0, "PBEsol": 99.0, "LDA": 98.8}, {"member": "5.8 for each 100 of all its sites, which is 9% of its Si sites", "note": "The perfect crystal has few or slow carriers, which so few k-points sample poorly, so with few or weak defects the value may be off severalfold.", "r²SCAN": 160.0, "PBEsol": 152.0, "LDA": 151.0}, {"member": "12.2 for each 100 of all its sites, which is 18% of its Si sites", "note": "The perfect crystal has few or slow carriers, which so few k-points sample poorly, so with few or weak defects the value may be off severalfold. A cell changed its shape by 4%, which a film's surroundings might not allow.", "r²SCAN": 193.0, "PBEsol": 185.0, "LDA": 184.0}], "agreement": {"margin": 2.0, "all methods": {"on_each_member's_sign": {"agree": 3, "disagree": 0}, "on_each_pair's_order": {"agree": 3, "disagree": 0}}, "PBEsol against r²SCAN": {"on_each_member's_sign": {"agree": 3, "disagree": 0}, "on_each_pair's_order": {"agree": 3, "disagree": 0}, "mean_difference": -6.67, "mean_absolute_difference_as_percent_of_the_mean_size": 4.4, "mean_absolute_difference_in_changes_between_members_as_percent_of_their_mean_size": 4.4}, "LDA against r²SCAN": {"on_each_member's_sign": {"agree": 3, "disagree": 0}, "on_each_pair's_order": {"agree": 3, "disagree": 0}, "mean_difference": -7.4, "mean_absolute_difference_as_percent_of_the_mean_size": 4.9, "mean_absolute_difference_in_changes_between_members_as_percent_of_their_mean_size": 5.3}}}]}